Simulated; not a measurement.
{"material": "amorphous C₇₅B₂₀Si₅ at 2.945 g/cm³", "nominal_atomic_percent": {"B": 20.0, "C": 75.0, "Si": 5.0}, "how_its_cells_were_made": "Learned potentials (NEPs) cooled 6 melts of about 100 atoms (starting temperature 4700 to 5000 K) at 11 to 170 K/ps, at the stated density. Of several coolings of each, the amorphous one of lowest energy was annealed by the learned potential PET-MAD. The amorphous ones were 4 from NEP89. VASP, in r²SCAN+rVV10 without spin, then relaxed each glass's atoms at 0 K. Springs hindered gas molecules from forming while it was hot. The density is an input. So fast a quench leaves far more dangling bonds than a real film has, and the composition may really crystallise or unmix.", "cell": "Number 1 of 4. One cell's values scatter about the glass's.", "atoms_in_the_cell": {"B": 20, "C": 75, "Si": 5}, "structure": {"method": "A learned potential's quench, last relaxed in r²SCAN+rVV10 by our DFT code.", "cubic_cell_side_angstrom": 8.917, "positions_angstrom": {"B": [[2.66, 0.65, 3.2], [3.33, 3.42, 5.31], [2.69, 3.27, 3.05], [2.07, 6.58, 8.41], [6.54, 5.27, 3.5], [6.76, 4.44, 6.62], [6.81, 2.28, 1.26], [5.78, 1.39, 5.5], [1.58, 2.82, 6.91], [6.13, 0.15, 7.98], [3.88, 7.97, 7.92], [0.98, 4.9, 1.85], [7.74, 7.07, 6.8], [6.71, 6.23, 2.14], [0.08, 3.27, 2.48], [1.4, 8.18, 4.06], [2.94, 7.14, 6.7], [3.96, 1.75, 7.22], [5.65, 6.37, 7.14], [1.16, 4.6, 3.49]], "C": [[1.14, 5.57, 4.69], [0.47, 8.73, 6.64], [3.61, 5.18, 1.4], [4.79, 6.31, 4.8], [3.44, 5.92, 0.15], [1.94, 0.9, 8.6], [1.97, 8.17, 1.48], [4.19, 5.32, 3.83], [0.7, 0.28, 8.13], [2.45, 8.01, 2.86], [1.69, 0.27, 5.93], [1.17, 7.25, 0.65], [4.02, 3.88, 4.02], [8.65, 0.86, 2.46], [8.85, 3.24, 7.3], [5.25, 2.66, 7.21], [8.35, 7.08, 2.39], [3.29, 1.94, 5.51], [2.38, 0.44, 0.91], [6.62, 5.63, 0.65], [1.26, 3.08, 3.56], [7.52, 2.93, 3.08], [0.26, 6.24, 1.42], [1.83, 1.71, 5.71], [4.32, 6.35, 6.33], [5.76, 6.67, 8.7], [4.6, 7.88, 1.6], [6.77, 8.54, 1.29], [6.41, 3.73, 3.41], [5.47, 4.0, 7.48], [6.0, 7.62, 2.15], [3.81, 5.86, 2.62], [1.69, 5.28, 5.92], [4.59, 7.66, 4.06], [1.05, 0.8, 3.48], [0.33, 7.21, 6.31], [2.49, 4.15, 6.37], [5.97, 8.21, 3.53], [5.2, 3.09, 3.78], [5.16, 1.66, 4.04], [5.29, 0.04, 6.01], [7.01, 7.64, 4.48], [8.11, 5.93, 0.21], [4.61, 0.51, 1.5], [1.45, 4.12, 0.6], [4.38, 7.13, 0.24], [2.72, 8.28, 5.7], [6.0, 0.95, 1.65], [6.63, 7.9, 8.8], [3.23, 2.7, 1.69], [3.78, 1.07, 4.37], [6.44, 6.14, 4.81], [7.94, 7.31, 8.41], [2.55, 3.17, 0.41], [7.51, 1.44, 3.44], [7.6, 3.2, 6.27], [1.35, 6.28, 6.95], [7.2, 1.1, 7.45], [3.43, 1.22, 1.61], [8.35, 7.26, 3.85], [6.14, 0.83, 3.24], [4.0, 3.78, 1.05], [3.77, 7.34, 2.77], [8.23, 8.5, 1.64], [2.5, 2.19, 8.11], [8.02, 0.46, 6.26], [0.97, 1.96, 4.47], [8.51, 2.04, 1.41], [4.05, 8.66, 5.04], [6.52, 2.15, 6.64], [0.46, 6.88, 4.79], [4.68, 0.27, 7.44], [0.08, 8.17, 0.16], [7.0, 8.27, 5.86], [6.83, 5.88, 6.26]], "Si": [[3.85, 4.92, 7.45], [8.21, 1.91, 5.11], [5.86, 3.89, 0.46], [0.33, 4.76, 8.21], [8.56, 1.86, 8.48]]}}, "density": {"method": "It's an input.", "g_per_cm3": 2.94}, "pressure": {"method": "The static pressure at that density, in r²SCAN+rVV10 by our DFT code.", "known_error": "It was within 1.5 GPa of VASP's in 19 films. It depends on the quench, and isn't a prediction of a deposited film's stress.", "gpa": 7.2}, "thermal_conductivity": {"method": "Calculated by the harmonic theory of Allen and Feldman, in r²SCAN+rVV10 without spin, by our plane-wave PAW DFT code. That relaxed the cell's atoms again at its volume, to 0.003 eV/Å, and found its force constants by perturbation theory, at 500 eV and the k-point (¼, ¼, ¼). They were interpolated to 4×4×4 wavevectors. The long-ranged forces of the Born charges are left out in this cell, where the filled and empty levels at that k-point, which may be a defect's, lie within 0.5 eV, and the levels there are smeared by 0.05 eV. A mode's diffusivity sums its couplings to the others by the heat flux, and we gave that sum's delta function a Gaussian's standard deviation of 2.6 meV, which is four spacings of the lower half of the modes. The modes have Bose–Einstein statistics, and the structure is frozen at every temperature. Anharmonicity, the long free paths of sound waves, any electrons' heat and a film's interfaces are left out.", "known_error": "It failed its check, and can read far too low. For 17 films of silicon nitride, silicon and carbon at room temperature, it gave a median 0.7 of the measured value, and 0.4 to 1.0 for eight in ten. It told them apart no better than one constant does. Hydrogenated silicon came out at a third of the measured value, and a bulk diamond-like carbon at under a tenth. Three carbon films read 0.8 to 1.5 at room temperature, and 0.4 to 0.9 at 100 K.", "cautions": ["Some of these results are doubtful; see the notes after them."], "at_300_k_w_per_m_k": 1.83, "along_x_y_and_z_at_300_k_w_per_m_k": [1.77, 2.0, 1.72], "by_temperature_w_per_m_k": {"100 K": 0.451, "150 K": 0.835, "200 K": 1.21, "250 K": 1.55, "300 K": 1.83, "400 K": 2.24, "500 K": 2.51, "600 K": 2.68}, "notes_on_the_results": {"cautions": ["In this cell, halving or doubling the Gaussian changes the value at 300 K by 11%.", "In this cell, halving or doubling the Gaussian changes the value at 100 K by 36%."]}}, "notes_on_the_results": {"remarks": ["2 of the 6 melts ended with crystallites or stacked layers, and are left out."]}, "run_times": ["r²SCAN+rVV10 relaxation, perturbation theory and Allen–Feldman sums in our DFT code (100 atoms): 272 s on 16 vCPUs (AMD EPYC)."]}